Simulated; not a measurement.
{"formula": "MnCo2As", "space_group": "Fm-3m", "property": "Bader charges", "method": {"name": "r²SCAN, with Bader's analysis of the density", "program": "our DFT code", "known_error": "In our tests on over 100 crystals, our DFT code's and VASP's mean charges of an element differed by 0.01 e in the median, and by about 0.3 e at most, in perchlorates, where our DFT code's match a calculation with all the electrons."}, "notes": ["A Bader charge is not an oxidation state: in a salt it's usually smaller, and in an alloy it also counts how the atoms share the space.", "Our own script averages the atoms' charges, and gives any maximum of the density on a bond between two like atoms of a non-metal or metalloid to those atoms.", "Electrons between the atoms, as in an electride, count as an atom's unless the density has a maximum there.", "The remaining notes are on the crystal's structure and ground state.", "r²SCAN puts the magnetic metals Cr, Fe and Co too low in energy beside many of their compounds, so one that has been made can seem unstable, most of all where that element is among its competing phases.", "r²SCAN can give a metal moments that are too large, or that the real one lacks, and can choose the wrong order."], "values": {"mean_charges_e": {"Mn": 0.64, "Co": -0.08, "As": -0.47}, "mean_basin_volumes_Å3": {"Mn": 10.0, "Co": 11.1, "As": 15.1}}, "structure": {"cell": {"a": 5.736}, "sites": [["Mn", "4a", 0, 0, 0], ["Co", "8c", 0.25, 0.25, 0.25], ["As", "4b", 0.5, 0.5, 0.5]], "relaxed_in": "r²SCAN", "starting_structure": "a calculated one from the Alexandria database"}, "ground_state": {"method": "r²SCAN", "program": "our DFT code", "energy_above_hull_meV_per_atom": 60, "magnetic_order": "ferromagnetic"}, "run_times": {"this_property": ["Our DFT code, r²SCAN single point with Bader charges (4 atoms, 16×16×16 k-mesh, spin-polarised): 36 s on 4 vCPUs (AMD EPYC)."]}}